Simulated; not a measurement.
{"material": "Lu on InAlP₂(110)", "family": "semiconductors under one contact", "design": {"semiconductor": "InAlP2", "face": "(110)", "contact": "Lu"}, "name": "Lu on InAlP₂(110)", "semiconductor": "InAlP2", "semiconductor_face": "(110)", "contact": "Lu", "contact_structure": "hcp", "contact_space_group": "P6_3/mmc", "spin": "none, so any magnetic order is left out", "terminating_element": null, "segregated_element": null, "method": "Periodic cells of alternating semiconductor and contact, each with two interfaces and its own orientation of the contact, which takes the strain. The learned potential PET-MAD chose each cell's endings and arrangement. Our DFT code then relaxed all but the semiconductor's middle in r²SCAN (PAW, 480 eV). A barrier joins r²SCAN's Fermi level to the bulk's HSE06 band edges through the electrostatic potential in that middle, with spin–orbit coupling in the valence edge. It and the interface energy are means of the cell's two interfaces. The interface energy is against the bulk semiconductor and the strained contact, whose strain energy is the learned potential's, at the chemical potentials given, which are in the middle of any range that is left free, and against the pure element for any added atoms. That with no reservoir has each cell at the potentials that favour it least, of those that the two crystals allow with the difference between the two mixed elements held as given. A relaxation has settled once its forces are under 0.12 eV/Å and the next step promises under 0.03 eV, or once they are under 0.35 eV/Å and two steps have gained under 0.03 eV.", "check_against_measurements": {"summary": "The calculated electron barriers were compared with 84 published values, for cleanly laid metals and a few silicides on 16 semiconductors, and their difference between two semiconductors under one contact was 0.42 eV off (root mean square), or 0.38 eV without two partly finished cases. Diamond, SiC, GaN and ZnO were then set aside, as their barriers had been 0.6 to 1.2 eV off in separate checks of changing the contact, and on the other eleven it was 0.30 eV off, against 0.58 eV for predicting none, with barriers that were 0.16 eV too low on average, and nearly 0.4 eV on ZnS, ZnTe and CdTe. The difference between two contacts on one III–V crystal was worse than predicting none, and so was that between two nitrides or other such compounds on Si or Ge. On Ge, counting a later comparison, six of the seven contacts that were calculated under 0.35 eV measure 0.49 to 0.60. The ordered alloys, InAs, GaSb, AlSb, AlP, BP, BAs, BeTe, CdSe, the polar faces of CdS, compound contacts on any of these but Si and Ge, hole barriers, interface energies and the effect of changing the face are unchecked.", "properties": {"electron barrier": {"bar": "missed, with an error in a change of 0.42 eV, against a bar of 0.40 and 1.50 for predicting no change, once two partly finished cases are counted", "least_change_taken_as_resolved": "0.45 eV"}}, "failed": {"a barrier's change between two contacts on one III–V crystal": "an error in a change of 0.22 eV, against a bar of 0.40 and 0.17 for predicting no change", "a barrier's change between two nitrides or other such compounds on Si or Ge": "an error in a change of 0.36 eV, against a bar of 0.40 and 0.26 for predicting no change"}}, "known_limit": "Where our DFT code holds a lanthanide's 4f shell in the core, it uses pslibrary's PAW files with an added f projector. That projector was set by agreement with VASP, so a repeat in VASP isn't wholly independent.", "notes": ["the 4f electrons of Lu are held in the core, as for a trivalent atom", "every interface is clean and at 0 K; the search lets the outer 3 to 4 Å of each crystal mix, which for a reactive metal can take up most or all of the contact, as that may be only 11 Å thick", "the search is short and can miss the lowest arrangement, and the barriers have no image lowering or band bending", "the k-mesh is shifted to leave out the zone's centre, so states at a band's very edge aren't sampled; a negative barrier means that the Fermi level lies in the band, and its size is rough", "VASP supplied the band edges' small steps from the k-mesh to the true extrema, and the spin–orbit shift", "the two mixed elements' chemical potentials differ as the energies of formation of InP and AlP do, or as nearly as the contact allows", "InAlP₂ is an ordered crystal, which stands for the alloy with equal parts"], "caution": "Some of these results are doubtful; see the notes after them.", "electron_barrier_eV": 0.81, "hole_barrier_eV": 1.42, "hse06_band_gap_eV": 2.23, "interface_energy_J_per_m2": -2.06, "interface_energy_with_no_reservoir_J_per_m2": -1.92, "values_are": "means over the cells", "cells_without_a_result": 0, "barrier_standard_error_eV": 0.11, "barrier_standard_error_is": "from these cells' scatter", "chemical_potentials_against_the_elements_eV": {"In": -0.36, "Al": -1.1, "P": -0.36, "Lu": 0.0}, "cells": [{"contact_face": "(0001)", "contact_strains_percent": [-4.8, -6.8], "area_angstrom2": 114.2, "formula": "Al31In34Lu60P71", "electron_barrier_eV": 0.72, "hole_barrier_eV": 1.51, "interface_energy_J_per_m2": -2.12, "rough_electron_barriers_at_the_semiconductors_upper_and_lower_faces_from_the_field_in_its_middle_eV": [0.85, 0.59], "depth_of_the_deepest_atom_whose_bonding_differs_from_the_bulks_angstrom": 3.6, "k_mesh": [4, 2, 1], "largest_force_eV_per_angstrom": 0.051, "relaxation_settled": true, "thickest_mixed_layer_angstrom": 4.7, "contact_atoms": 60, "contact_atoms_over_3.6_angstrom_from_the_semiconductors": 13, "structure_from_the_learned_potential": {"lattice_angstrom": [[-8.024, 5.692, 0.0], [-4.012, -11.384, 0.0], [2.347, 4.609, 40.51]], "species": ["Lu", "Lu", "Lu", "Lu", "Lu", "Lu", "Lu", "Lu", "Lu", "Lu", "Lu", "Lu", "P", "P", "P", "P", "P", "P", "Lu", "In", "Lu", "Lu", "Lu", "Lu", "Lu", "Lu", "Lu", "In", "P", "Al", "In", "Lu", "In", "P", "P", "P", "Lu", "P", "In", "Lu", "Lu", "P", "P", "P", "Al", "Al", "Al", "P", "P", "Al", "Al", "In", "In", "In", "P", "In", "In", "P", "P", "P", "P", "Al", "P", "Al", "P", "Al", "P", "Al", "P", "Al", "P", "In", "In", "In", "In", "In", "P", "P", "P", "P", "P", "Al", "P", "Al", "P", "Al", "P", "Al", "P", "Al", "P", "In", "In", "In", "In", "In", "P", "P", "P", "P", "P", "Al", "P", "Al", "P", "Al", "P", "Al", "P", "Al", "P", "In", "In", "In", "In", "In", "P", "P", "P", "P", "P", "Al", "P", "Al", "P", "Al", "P", "Al", "P", "Al", "P", "P", "P", "P", "P", "In", "In", "P", "In", "In", "In", "Al", "Al", "Al", "Al", "P", "P", "P", "Al", "P", "Lu", "Lu", "Lu", "P", "P", "P", "P", "Lu", "Lu", "Lu", "Lu", "Lu", "Lu", "P", "Lu", "Lu", "In", "Lu", "In", "In", "In", "P", "Lu", "Lu", "Lu", "Lu", "Lu", "Lu", "Lu", "Lu", "Lu", "Lu", "Lu", "Lu", "Lu", "Lu", "Lu", "Lu", "Lu", "Lu", "Lu", "Lu", "Lu", "Lu", "Lu", "Lu"], "cartesian_positions_angstrom": [[-5.233, -5.772, -18.364], [-8.052, -7.104, -18.336], [-4.887, -2.327, -18.307], [-7.706, -3.572, -18.217], [-4.444, 0.858, -18.1], [-1.713, -1.031, -17.955], [-10.515, -1.873, -17.894], [-6.93, 2.951, -17.832], [-2.424, -4.224, -17.808], [-7.658, -0.254, -17.783], [-10.625, -5.078, -17.772], [-5.462, -9.03, -17.62], [-4.734, -4.24, -16.331], [-2.718, 0.531, -16.066], [-9.448, -6.805, -16.133], [-6.561, -2.01, -16.038], [-9.645, -0.087, -15.634], [-3.505, -9.237, -15.597], [-7.236, -5.285, -15.581], [-8.879, 2.61, -15.42], [-4.355, 2.452, -15.101], [-4.207, -6.633, -15.132], [-3.814, -1.796, -15.109], [-8.99, -2.551, -14.93], [-6.911, 0.157, -14.463], [-10.296, -5.617, -14.001], [-1.544, 1.302, -13.772], [-5.167, -4.092, -13.467], [-4.388, 0.227, -13.381], [-6.428, -7.07, -13.208], [-7.252, 2.73, -12.98], [-2.006, -4.997, -12.933], [-10.802, -3.084, -12.295], [-8.091, -1.19, -12.304], [-8.283, 5.042, -12.298], [-4.189, -6.658, -12.226], [-7.911, -3.975, -12.175], [-8.417, -6.556, -12.01], [-2.542, -1.968, -11.967], [-4.336, 2.212, -11.664], [-5.513, -1.493, -11.587], [-2.014, 1.503, -10.239], [-1.985, -4.328, -10.232], [-6.026, -4.164, -10.164], [-8.001, 5.865, -10.088], [-8.111, -0.062, -10.097], [-4.056, -5.573, -10.08], [-5.915, 0.932, -10.015], [-9.968, -4.214, -9.993], [-8.04, -5.643, -9.806], [-3.59, -0.227, -9.799], [-6.053, 2.726, -8.101], [-5.981, -8.554, -8.066], [-1.911, -2.915, -8.063], [-7.991, 4.417, -8.131], [-6.056, -2.828, -7.986], [-10.075, -2.763, -7.953], [-4.05, -6.908, -8.078], [-8.052, -1.272, -8.034], [-8.041, -7.072, -7.975], [-3.939, -1.433, -7.856], [-8.024, -5.692, -6.018], [-6.018, 1.294, -6.018], [-8.024, 0.0, -6.018], [-10.03, -4.398, -6.018], [-4.012, -5.692, -6.018], [-2.006, 1.294, -6.018], [-4.012, 0.0, -6.018], [-6.018, -4.398, -6.018], [-12.035, -5.692, -6.018], [-2.006, -4.398, -6.018], [-6.018, 2.846, -4.012], [-10.03, -2.846, -4.012], [-6.018, -8.538, -4.012], [-6.018, -2.846, -4.012], [-2.006, -2.846, -4.012], [-8.024, -6.986, -4.012], [-8.024, -1.294, -4.012], [-4.012, -6.986, -4.012], [-4.012, -1.294, -4.012], [-8.024, 4.398, -4.012], [-8.024, -5.692, -2.006], [-6.018, 1.294, -2.006], [-8.024, 0.0, -2.006], [-10.03, -4.398, -2.006], [-4.012, -5.692, -2.006], [-2.006, 1.294, -2.006], [-4.012, 0.0, -2.006], [-6.018, -4.398, -2.006], [-12.035, -5.692, -2.006], [-2.006, -4.398, -2.006], [-6.018, 2.846, 0.0], [-10.03, -2.846, 0.0], [-6.018, -8.538, 0.0], [-6.018, -2.846, 0.0], [-2.006, -2.846, 0.0], [-8.024, -6.986, 0.0], [-8.024, -1.294, 0.0], [-4.012, -6.986, 0.0], [-4.012, -1.294, 0.0], [-8.024, 4.398, 0.0], [-8.024, -5.692, 2.006], [-6.018, 1.294, 2.006], [-8.024, 0.0, 2.006], [-10.03, -4.398, 2.006], [-4.012, -5.692, 2.006], [-2.006, 1.294, 2.006], [-4.012, 0.0, 2.006], [-6.018, -4.398, 2.006], [-12.035, -5.692, 2.006], [-2.006, -4.398, 2.006], [-6.018, 2.846, 4.012], [-10.03, -2.846, 4.012], [-6.018, -8.538, 4.012], [-6.018, -2.846, 4.012], [-2.006, -2.846, 4.012], [-8.024, -6.986, 4.012], [-8.024, -1.294, 4.012], [-4.012, -6.986, 4.012], [-4.012, -1.294, 4.012], [-8.024, 4.398, 4.012], [-8.024, -5.692, 6.018], [-6.018, 1.294, 6.018], [-8.024, 0.0, 6.018], [-10.03, -4.398, 6.018], [-4.012, -5.692, 6.018], [-2.006, 1.294, 6.018], [-4.012, 0.0, 6.018], [-6.018, -4.398, 6.018], [-12.035, -5.692, 6.018], [-2.006, -4.398, 6.018], [-8.058, -7.068, 7.876], [-7.962, -1.383, 7.929], [-7.987, 4.475, 8.009], [-4.123, -1.462, 8.071], [-5.968, -8.497, 7.952], [-1.961, -2.785, 7.969], [-4.017, -6.892, 8.12], [-10.055, -2.797, 8.026], [-6.077, 2.836, 7.989], [-6.203, -3.272, 8.376], [-8.228, -5.535, 9.593], [-7.822, -0.04, 9.845], [-11.894, -5.565, 9.977], [-4.048, -0.008, 9.988], [-1.973, 1.346, 10.005], [-5.952, 1.364, 9.983], [-1.717, -4.304, 10.062], [-3.203, -6.148, 10.325], [-10.004, -4.061, 10.324], [-3.797, -2.861, 10.907], [-5.435, -7.781, 11.391], [-7.188, -3.747, 11.517], [-7.899, -6.571, 11.703], [-4.856, -5.145, 11.778], [-7.821, 4.34, 11.806], [-7.797, -1.099, 11.935], [-5.597, 2.825, 12.146], [-2.176, 0.067, 12.339], [-9.028, 1.301, 12.762], [-10.157, -1.983, 12.879], [-9.996, -5.253, 13.039], [-5.54, -0.916, 13.484], [-2.909, -2.224, 13.502], [-6.811, -6.732, 14.148], [-4.439, -4.274, 14.213], [-4.596, -9.352, 14.169], [-8.246, 4.218, 14.406], [-3.868, 1.626, 14.384], [-7.517, -3.538, 14.491], [-6.793, 1.68, 14.71], [-2.279, -5.798, 14.775], [-2.885, -1.077, 16.21], [-8.268, -0.64, 16.45], [-9.258, -7.293, 16.391], [-3.52, -7.506, 16.522], [-11.88, -5.236, 16.93], [-5.782, -2.594, 16.894], [-6.433, -8.97, 16.899], [-8.972, -3.976, 17.038], [-2.964, -4.377, 17.077], [-5.328, 0.775, 17.061], [-6.233, -5.695, 17.128], [-8.094, 2.82, 17.283], [-1.816, 0.418, 19.455], [-4.432, 2.548, 19.563], [-4.671, -0.978, 19.493], [-4.96, -4.327, 19.751], [-5.259, -7.578, 19.617], [-7.088, 4.347, 19.857], [-7.381, 0.9, 19.724], [-7.711, -2.385, 19.622], [-8.07, -5.66, 19.781], [-2.029, -2.939, 19.809], [-2.283, -6.224, 19.739], [-10.778, -3.825, 19.796]]}, "structure_relaxed_in_r2scan": {"lattice_angstrom": [[-8.024, 5.692, 0.0], [-4.012, -11.384, 0.0], [2.27, 4.596, 40.608]], "species": ["Lu", "Lu", "Lu", "Lu", "Lu", "Lu", "Lu", "Lu", "Lu", "Lu", "Lu", "Lu", "P", "P", "P", "P", "P", "P", "Lu", "In", "Lu", "Lu", "Lu", "Lu", "Lu", "Lu", "Lu", "In", "P", "Al", "In", "Lu", "In", "P", "P", "P", "Lu", "P", "In", "Lu", "Lu", "P", "P", "P", "Al", "Al", "Al", "P", "P", "Al", "Al", "In", "In", "In", "P", "In", "In", "P", "P", "P", "P", "Al", "P", "Al", "P", "Al", "P", "Al", "P", "Al", "P", "In", "In", "In", "In", "In", "P", "P", "P", "P", "P", "Al", "P", "Al", "P", "Al", "P", "Al", "P", "Al", "P", "In", "In", "In", "In", "In", "P", "P", "P", "P", "P", "Al", "P", "Al", "P", "Al", "P", "Al", "P", "Al", "P", "In", "In", "In", "In", "In", "P", "P", "P", "P", "P", "Al", "P", "Al", "P", "Al", "P", "Al", "P", "Al", "P", "P", "P", "P", "P", "In", "In", "P", "In", "In", "In", "Al", "Al", "Al", "Al", "P", "P", "P", "Al", "P", "Lu", "Lu", "Lu", "P", "P", "P", "P", "Lu", "Lu", "Lu", "Lu", "Lu", "Lu", "P", "Lu", "Lu", "In", "Lu", "In", "In", "In", "P", "Lu", "Lu", "Lu", "Lu", "Lu", "Lu", "Lu", "Lu", "Lu", "Lu", "Lu", "Lu", "Lu", "Lu", "Lu", "Lu", "Lu", "Lu", "Lu", "Lu", "Lu", "Lu", "Lu", "Lu"], "cartesian_positions_angstrom": [[-5.221, -5.753, -18.396], [-8.084, -7.08, -18.374], [-4.876, -2.343, -18.382], [-7.715, -3.572, -18.337], [-4.435, 0.85, -18.129], [-1.691, -1.009, -17.953], [-10.517, -1.866, -17.855], [-6.908, 2.92, -17.818], [-2.406, -4.206, -17.771], [-7.65, -0.28, -17.754], [-10.612, -5.064, -17.748], [-5.478, -8.982, -17.512], [-4.774, -4.206, -16.374], [-2.714, 0.538, -16.052], [-9.464, -6.802, -16.147], [-6.544, -2.042, -16.038], [-9.632, -0.079, -15.626], [-3.498, -9.197, -15.56], [-7.284, -5.262, -15.632], [-8.909, 2.708, -15.406], [-4.352, 2.452, -15.065], [-4.236, -6.567, -15.152], [-3.875, -1.806, -15.124], [-8.978, -2.503, -14.869], [-6.89, 0.189, -14.468], [-10.292, -5.638, -13.968], [-1.548, 1.24, -13.752], [-5.244, -4.115, -13.505], [-4.39, 0.172, -13.379], [-6.473, -7.054, -13.225], [-7.245, 2.72, -12.989], [-2.02, -4.996, -12.93], [-10.871, -3.155, -12.306], [-8.078, -1.193, -12.324], [-8.283, 4.986, -12.249], [-4.203, -6.702, -12.254], [-7.955, -3.998, -12.157], [-8.426, -6.574, -11.939], [-2.542, -1.955, -12.012], [-4.31, 2.19, -11.679], [-5.517, -1.6, -11.654], [-2.018, 1.452, -10.242], [-1.999, -4.366, -10.22], [-6.038, -4.171, -10.149], [-7.992, 5.844, -10.062], [-8.09, -0.071, -10.132], [-4.07, -5.586, -10.098], [-5.905, 0.931, -10.034], [-9.977, -4.23, -9.976], [-8.036, -5.618, -9.76], [-3.635, -0.253, -9.834], [-6.049, 2.724, -8.124], [-5.985, -8.562, -8.085], [-1.922, -2.925, -8.078], [-7.996, 4.408, -8.108], [-6.054, -2.82, -7.993], [-10.065, -2.752, -7.962], [-4.056, -6.907, -8.076], [-8.044, -1.256, -8.04], [-8.041, -7.076, -7.954], [-3.939, -1.424, -7.853], [-8.024, -5.692, -6.018], [-6.018, 1.294, -6.018], [-8.024, 0.0, -6.018], [-10.03, -4.398, -6.018], [-4.012, -5.692, -6.018], [-2.006, 1.294, -6.018], [-4.012, 0.0, -6.018], [-6.018, -4.398, -6.018], [-12.035, -5.692, -6.018], [-2.006, -4.398, -6.018], [-6.018, 2.846, -4.012], [-10.03, -2.846, -4.012], [-6.018, -8.538, -4.012], [-6.018, -2.846, -4.012], [-2.006, -2.846, -4.012], [-8.024, -6.986, -4.012], [-8.024, -1.294, -4.012], [-4.012, -6.986, -4.012], [-4.012, -1.294, -4.012], [-8.024, 4.398, -4.012], [-8.024, -5.692, -2.006], [-6.018, 1.294, -2.006], [-8.024, 0.0, -2.006], [-10.03, -4.398, -2.006], [-4.012, -5.692, -2.006], [-2.006, 1.294, -2.006], [-4.012, 0.0, -2.006], [-6.018, -4.398, -2.006], [-12.035, -5.692, -2.006], [-2.006, -4.398, -2.006], [-6.018, 2.846, 0.0], [-10.03, -2.846, 0.0], [-6.018, -8.538, 0.0], [-6.018, -2.846, 0.0], [-2.006, -2.846, 0.0], [-8.024, -6.986, 0.0], [-8.024, -1.294, 0.0], [-4.012, -6.986, 0.0], [-4.012, -1.294, 0.0], [-8.024, 4.398, 0.0], [-8.024, -5.692, 2.006], [-6.018, 1.294, 2.006], [-8.024, 0.0, 2.006], [-10.03, -4.398, 2.006], [-4.012, -5.692, 2.006], [-2.006, 1.294, 2.006], [-4.012, 0.0, 2.006], [-6.018, -4.398, 2.006], [-12.035, -5.692, 2.006], [-2.006, -4.398, 2.006], [-6.018, 2.846, 4.012], [-10.03, -2.846, 4.012], [-6.018, -8.538, 4.012], [-6.018, -2.846, 4.012], [-2.006, -2.846, 4.012], [-8.024, -6.986, 4.012], [-8.024, -1.294, 4.012], [-4.012, -6.986, 4.012], [-4.012, -1.294, 4.012], [-8.024, 4.398, 4.012], [-8.024, -5.692, 6.018], [-6.018, 1.294, 6.018], [-8.024, 0.0, 6.018], [-10.03, -4.398, 6.018], [-4.012, -5.692, 6.018], [-2.006, 1.294, 6.018], [-4.012, 0.0, 6.018], [-6.018, -4.398, 6.018], [-12.035, -5.692, 6.018], [-2.006, -4.398, 6.018], [-8.049, -7.091, 7.863], [-7.928, -1.375, 7.935], [-7.974, 4.473, 8.006], [-4.096, -1.404, 8.045], [-5.943, -8.496, 7.959], [-1.958, -2.766, 7.958], [-3.997, -6.885, 8.109], [-10.028, -2.788, 8.043], [-6.065, 2.832, 7.993], [-6.145, -3.259, 8.429], [-8.219, -5.584, 9.592], [-7.806, -0.024, 9.853], [-11.869, -5.56, 9.966], [-4.018, 0.035, 9.966], [-1.943, 1.355, 10.002], [-5.929, 1.38, 10.007], [-1.724, -4.311, 10.039], [-3.234, -6.119, 10.312], [-10.008, -4.077, 10.323], [-3.796, -2.849, 10.835], [-5.465, -7.788, 11.452], [-7.216, -3.732, 11.445], [-7.915, -6.565, 11.733], [-4.884, -5.114, 11.714], [-7.82, 4.381, 11.805], [-7.798, -1.092, 11.939], [-5.644, 2.845, 12.206], [-2.131, 0.046, 12.338], [-9.089, 1.289, 12.742], [-10.183, -2.011, 12.826], [-9.948, -5.268, 13.1], [-5.509, -0.938, 13.489], [-2.916, -2.255, 13.431], [-6.843, -6.72, 14.195], [-4.438, -4.307, 14.172], [-4.57, -9.363, 14.214], [-8.163, 4.144, 14.408], [-3.867, 1.625, 14.358], [-7.478, -3.434, 14.421], [-6.895, 1.554, 14.728], [-2.299, -5.829, 14.756], [-2.89, -1.117, 16.158], [-8.298, -0.69, 16.447], [-9.279, -7.352, 16.341], [-3.569, -7.485, 16.555], [-11.962, -5.271, 16.945], [-5.797, -2.621, 16.885], [-6.475, -8.968, 16.907], [-9.048, -4.049, 16.861], [-3.01, -4.4, 17.123], [-5.346, 0.779, 17.045], [-6.276, -5.688, 17.218], [-8.102, 2.883, 17.4], [-1.932, 0.368, 19.478], [-4.534, 2.531, 19.549], [-4.745, -1.019, 19.493], [-4.979, -4.352, 19.859], [-5.278, -7.627, 19.649], [-7.188, 4.334, 20.072], [-7.466, 0.86, 19.76], [-7.785, -2.497, 19.59], [-8.15, -5.725, 19.857], [-2.104, -2.95, 19.901], [-2.32, -6.239, 19.852], [-10.847, -3.86, 19.803]]}}, {"contact_face": "(10-10)", "contact_strains_percent": [6.1, -6.8], "area_angstrom2": 114.2, "formula": "Al30In31Lu54P67", "electron_barrier_eV": 0.82, "hole_barrier_eV": 1.41, "interface_energy_J_per_m2": -2.16, "rough_electron_barriers_at_the_semiconductors_upper_and_lower_faces_from_the_field_in_its_middle_eV": [0.89, 0.76], "depth_of_the_deepest_atom_whose_bonding_differs_from_the_bulks_angstrom": 6.0, "k_mesh": [4, 2, 1], "largest_force_eV_per_angstrom": 0.074, "relaxation_settled": true, "thickest_mixed_layer_angstrom": 6.6, "contact_atoms": 54, "contact_atoms_over_3.6_angstrom_from_the_semiconductors": 9, "structure_from_the_learned_potential": {"lattice_angstrom": [[-8.024, 5.692, 0.0], [-4.012, -11.384, 0.0], [0.474, 3.362, 37.965]], "species": ["Lu", "Lu", "Lu", "Lu", "Lu", "Lu", "In", "Lu", "Lu", "Lu", "Lu", "Lu", "P", "P", "P", "P", "In", "Lu", "In", "Lu", "Lu", "Lu", "Lu", "In", "Lu", "P", "P", "Lu", "P", "P", "P", "P", "Al", "Al", "P", "Al", "Al", "Al", "In", "In", "In", "In", "P", "In", "P", "P", "P", "P", "Al", "P", "Al", "P", "Al", "P", "Al", "P", "Al", "P", "In", "In", "In", "In", "In", "P", "P", "P", "P", "P", "Al", "P", "Al", "P", "Al", "P", "Al", "P", "Al", "P", "In", "In", "In", "In", "In", "P", "P", "P", "P", "P", "Al", "P", "Al", "P", "Al", "P", "Al", "P", "Al", "P", "In", "In", "In", "In", "In", "P", "P", "P", "P", "P", "Al", "P", "Al", "P", "Al", "P", "Al", "P", "Al", "P", "In", "P", "In", "P", "P", "P", "In", "P", "In", "Lu", "In", "Al", "Al", "Al", "P", "P", "Al", "Lu", "Al", "Lu", "Lu", "P", "In", "P", "Lu", "Lu", "Lu", "Lu", "In", "P", "Lu", "P", "Lu", "P", "Lu", "P", "Lu", "P", "P", "P", "Lu", "Lu", "Lu", "Lu", "Lu", "Lu", "Lu", "Lu", "Lu", "Lu", "Lu", "Lu", "Lu", "Lu", "Lu", "Lu", "Lu", "Lu", "Lu", "Lu", "Lu", "Lu", "Lu", "Lu"], "cartesian_positions_angstrom": [[-8.437, 3.024, -16.006], [-1.75, 0.47, -16.342], [-7.048, -4.689, -16.267], [-9.409, -2.272, -16.703], [-3.774, -5.648, -15.689], [-5.292, 1.272, -16.085], [-6.085, -1.952, -15.287], [-9.677, -6.817, -15.137], [-8.272, 0.06, -14.657], [-6.459, -7.872, -15.118], [-3.472, -9.157, -14.672], [-3.23, -1.62, -14.54], [-0.242, -0.517, -14.245], [-3.526, 1.208, -14.158], [-2.402, -4.154, -13.88], [-6.705, 2.231, -13.845], [-8.55, -3.192, -13.793], [-5.553, -0.02, -12.654], [-7.423, -5.8, -13.085], [-5.024, -3.66, -12.57], [-10.27, -0.744, -12.261], [-10.378, -5.475, -12.257], [-1.752, 0.638, -12.37], [-5.028, -7.394, -12.402], [-0.812, -2.722, -12.173], [-3.452, -1.519, -11.773], [-7.719, -1.326, -12.06], [-4.42, 2.948, -12.027], [-10.126, -4.209, -10.067], [-1.934, -4.498, -10.261], [-6.055, -4.296, -10.155], [-5.895, 1.312, -10.22], [-4.223, -5.792, -10.06], [-8.083, -5.595, -10.146], [-2.164, 1.547, -9.992], [-0.116, 0.047, -9.919], [-7.914, -0.072, -10.019], [-3.894, -0.057, -9.866], [-6.0, -2.898, -8.065], [-2.001, -2.985, -8.117], [-10.003, -2.803, -7.995], [-5.985, 2.836, -8.067], [-8.06, -6.911, -8.087], [-6.046, -8.42, -7.921], [-8.059, 4.33, -8.006], [-3.994, -6.955, -8.001], [-3.975, -1.387, -7.952], [-7.962, -1.298, -7.996], [-8.024, -5.692, -6.018], [-6.018, 1.294, -6.018], [-8.024, 0.0, -6.018], [-10.03, -4.398, -6.018], [-4.012, -5.692, -6.018], [-2.006, 1.294, -6.018], [-4.012, 0.0, -6.018], [-6.018, -4.398, -6.018], [-12.035, -5.692, -6.018], [-2.006, -4.398, -6.018], [-6.018, 2.846, -4.012], [-10.03, -2.846, -4.012], [-6.018, -8.538, -4.012], [-6.018, -2.846, -4.012], [-2.006, -2.846, -4.012], [-8.024, -6.986, -4.012], [-8.024, -1.294, -4.012], [-4.012, -6.986, -4.012], [-4.012, -1.294, -4.012], [-8.024, 4.398, -4.012], [-8.024, -5.692, -2.006], [-6.018, 1.294, -2.006], [-8.024, 0.0, -2.006], [-10.03, -4.398, -2.006], [-4.012, -5.692, -2.006], [-2.006, 1.294, -2.006], [-4.012, 0.0, -2.006], [-6.018, -4.398, -2.006], [-12.035, -5.692, -2.006], [-2.006, -4.398, -2.006], [-6.018, 2.846, 0.0], [-10.03, -2.846, 0.0], [-6.018, -8.538, 0.0], [-6.018, -2.846, 0.0], [-2.006, -2.846, 0.0], [-8.024, -6.986, 0.0], [-8.024, -1.294, 0.0], [-4.012, -6.986, 0.0], [-4.012, -1.294, 0.0], [-8.024, 4.398, 0.0], [-8.024, -5.692, 2.006], [-6.018, 1.294, 2.006], [-8.024, 0.0, 2.006], [-10.03, -4.398, 2.006], [-4.012, -5.692, 2.006], [-2.006, 1.294, 2.006], [-4.012, 0.0, 2.006], [-6.018, -4.398, 2.006], [-12.035, -5.692, 2.006], [-2.006, -4.398, 2.006], [-6.018, 2.846, 4.012], [-10.03, -2.846, 4.012], [-6.018, -8.538, 4.012], [-6.018, -2.846, 4.012], [-2.006, -2.846, 4.012], [-8.024, -6.986, 4.012], [-8.024, -1.294, 4.012], [-4.012, -6.986, 4.012], [-4.012, -1.294, 4.012], [-8.024, 4.398, 4.012], [-8.024, -5.692, 6.018], [-6.018, 1.294, 6.018], [-8.024, 0.0, 6.018], [-10.03, -4.398, 6.018], [-4.012, -5.692, 6.018], [-2.006, 1.294, 6.018], [-4.012, 0.0, 6.018], [-6.018, -4.398, 6.018], [-12.035, -5.692, 6.018], [-2.006, -4.398, 6.018], [-2.057, -2.661, 7.789], [-4.104, -7.044, 8.017], [-6.013, 3.009, 7.836], [-4.189, -1.243, 7.985], [-8.081, 4.508, 8.118], [-8.448, -6.462, 8.149], [-10.038, -3.0, 8.251], [-8.026, -1.403, 8.13], [-5.977, -3.293, 8.333], [-4.905, -10.01, 8.651], [-6.609, -7.689, 9.261], [-3.815, 0.88, 9.255], [-3.983, -5.38, 9.717], [-9.616, -5.242, 9.968], [-6.134, 1.539, 9.939], [-1.879, -4.009, 10.052], [-8.031, 0.116, 9.983], [-3.872, -2.195, 10.45], [-6.972, -5.681, 11.267], [-8.055, 3.74, 10.905], [-7.748, -2.853, 10.976], [-2.269, 0.102, 10.974], [-4.985, 3.566, 11.458], [-4.418, -6.183, 11.906], [-6.023, -8.509, 12.089], [-4.931, 0.442, 12.171], [-2.548, -4.317, 12.703], [-9.659, -5.102, 12.978], [-7.914, -0.307, 12.738], [-4.318, -2.213, 13.113], [-5.906, -4.518, 13.775], [-4.191, -9.672, 13.634], [-1.879, -0.385, 13.676], [-7.502, -6.784, 13.737], [-10.733, -1.811, 13.745], [-8.172, -2.87, 13.746], [-5.926, 2.881, 14.191], [-8.659, 2.961, 13.923], [-3.922, 1.059, 14.753], [-3.506, -5.362, 15.183], [-5.751, -1.052, 15.227], [-6.084, -8.306, 15.556], [-8.634, 0.576, 15.47], [-3.062, -2.794, 15.653], [-8.575, -6.162, 16.147], [-11.415, -4.497, 16.109], [-3.209, -7.019, 17.281], [-7.925, 3.748, 16.678], [-8.414, -2.925, 16.553], [-5.136, 1.952, 17.137], [-5.534, -4.688, 17.12], [-2.624, 0.052, 17.054], [-9.83, 1.542, 18.305], [-10.179, -5.388, 19.015], [-7.234, -0.414, 18.46], [-7.208, -7.193, 18.85], [-4.494, -2.044, 18.826], [-4.886, -9.373, 18.913], [-9.974, -1.875, 20.099], [-6.611, 2.73, 19.878], [-7.351, -3.913, 19.827], [-3.786, 0.961, 20.192], [-4.176, -5.025, 20.157], [-1.276, -1.307, 19.762]]}, "structure_relaxed_in_r2scan": {"lattice_angstrom": [[-8.024, 5.692, 0.0], [-4.012, -11.384, 0.0], [0.537, 3.235, 38.117]], "species": ["Lu", "Lu", "Lu", "Lu", "Lu", "Lu", "In", "Lu", "Lu", "Lu", "Lu", "Lu", "P", "P", "P", "P", "In", "Lu", "In", "Lu", "Lu", "Lu", "Lu", "In", "Lu", "P", "P", "Lu", "P", "P", "P", "P", "Al", "Al", "P", "Al", "Al", "Al", "In", "In", "In", "In", "P", "In", "P", "P", "P", "P", "Al", "P", "Al", "P", "Al", "P", "Al", "P", "Al", "P", "In", "In", "In", "In", "In", "P", "P", "P", "P", "P", "Al", "P", "Al", "P", "Al", "P", "Al", "P", "Al", "P", "In", "In", "In", "In", "In", "P", "P", "P", "P", "P", "Al", "P", "Al", "P", "Al", "P", "Al", "P", "Al", "P", "In", "In", "In", "In", "In", "P", "P", "P", "P", "P", "Al", "P", "Al", "P", "Al", "P", "Al", "P", "Al", "P", "In", "P", "In", "P", "P", "P", "In", "P", "In", "Lu", "In", "Al", "Al", "Al", "P", "P", "Al", "Lu", "Al", "Lu", "Lu", "P", "In", "P", "Lu", "Lu", "Lu", "Lu", "In", "P", "Lu", "P", "Lu", "P", "Lu", "P", "Lu", "P", "P", "P", "Lu", "Lu", "Lu", "Lu", "Lu", "Lu", "Lu", "Lu", "Lu", "Lu", "Lu", "Lu", "Lu", "Lu", "Lu", "Lu", "Lu", "Lu", "Lu", "Lu", "Lu", "Lu", "Lu", "Lu"], "cartesian_positions_angstrom": [[-8.473, 2.994, -15.959], [-1.709, 0.456, -16.338], [-7.048, -4.63, -16.337], [-9.45, -2.24, -16.866], [-3.737, -5.582, -15.712], [-5.296, 1.351, -16.102], [-6.124, -1.886, -15.358], [-9.743, -6.658, -15.293], [-8.249, 0.052, -14.665], [-6.512, -7.86, -15.179], [-3.495, -9.126, -14.727], [-3.308, -1.664, -14.55], [-0.182, -0.436, -14.217], [-3.511, 1.184, -14.201], [-2.332, -4.118, -13.877], [-6.687, 2.292, -13.842], [-8.68, -3.233, -13.865], [-5.541, 0.056, -12.678], [-7.419, -5.791, -13.161], [-5.476, -3.346, -12.51], [-10.232, -0.727, -12.263], [-10.366, -5.521, -12.253], [-1.78, 0.641, -12.387], [-5.013, -7.386, -12.494], [-0.794, -2.698, -12.16], [-3.453, -1.52, -11.783], [-7.647, -1.423, -12.065], [-4.471, 2.977, -12.085], [-10.119, -4.278, -10.049], [-1.9, -4.51, -10.262], [-6.052, -4.353, -10.09], [-5.89, 1.326, -10.229], [-4.201, -5.82, -10.066], [-8.086, -5.651, -10.145], [-2.113, 1.516, -9.977], [-0.107, -0.01, -9.903], [-7.886, -0.1, -10.048], [-3.882, -0.05, -9.89], [-6.0, -2.886, -8.056], [-2.007, -2.99, -8.124], [-10.003, -2.823, -8.012], [-5.98, 2.843, -8.068], [-8.047, -6.922, -8.065], [-6.036, -8.428, -7.923], [-8.063, 4.315, -7.982], [-3.984, -6.968, -7.998], [-3.974, -1.376, -7.961], [-7.966, -1.296, -8.005], [-8.024, -5.692, -6.018], [-6.018, 1.294, -6.018], [-8.024, 0.0, -6.018], [-10.03, -4.398, -6.018], [-4.012, -5.692, -6.018], [-2.006, 1.294, -6.018], [-4.012, 0.0, -6.018], [-6.018, -4.398, -6.018], [-12.035, -5.692, -6.018], [-2.006, -4.398, -6.018], [-6.018, 2.846, -4.012], [-10.03, -2.846, -4.012], [-6.018, -8.538, -4.012], [-6.018, -2.846, -4.012], [-2.006, -2.846, -4.012], [-8.024, -6.986, -4.012], [-8.024, -1.294, -4.012], [-4.012, -6.986, -4.012], [-4.012, -1.294, -4.012], [-8.024, 4.398, -4.012], [-8.024, -5.692, -2.006], [-6.018, 1.294, -2.006], [-8.024, 0.0, -2.006], [-10.03, -4.398, -2.006], [-4.012, -5.692, -2.006], [-2.006, 1.294, -2.006], [-4.012, 0.0, -2.006], [-6.018, -4.398, -2.006], [-12.035, -5.692, -2.006], [-2.006, -4.398, -2.006], [-6.018, 2.846, 0.0], [-10.03, -2.846, 0.0], [-6.018, -8.538, 0.0], [-6.018, -2.846, 0.0], [-2.006, -2.846, 0.0], [-8.024, -6.986, 0.0], [-8.024, -1.294, 0.0], [-4.012, -6.986, 0.0], [-4.012, -1.294, 0.0], [-8.024, 4.398, 0.0], [-8.024, -5.692, 2.006], [-6.018, 1.294, 2.006], [-8.024, 0.0, 2.006], [-10.03, -4.398, 2.006], [-4.012, -5.692, 2.006], [-2.006, 1.294, 2.006], [-4.012, 0.0, 2.006], [-6.018, -4.398, 2.006], [-12.035, -5.692, 2.006], [-2.006, -4.398, 2.006], [-6.018, 2.846, 4.012], [-10.03, -2.846, 4.012], [-6.018, -8.538, 4.012], [-6.018, -2.846, 4.012], [-2.006, -2.846, 4.012], [-8.024, -6.986, 4.012], [-8.024, -1.294, 4.012], [-4.012, -6.986, 4.012], [-4.012, -1.294, 4.012], [-8.024, 4.398, 4.012], [-8.024, -5.692, 6.018], [-6.018, 1.294, 6.018], [-8.024, 0.0, 6.018], [-10.03, -4.398, 6.018], [-4.012, -5.692, 6.018], [-2.006, 1.294, 6.018], [-4.012, 0.0, 6.018], [-6.018, -4.398, 6.018], [-12.035, -5.692, 6.018], [-2.006, -4.398, 6.018], [-2.07, -2.64, 7.778], [-4.078, -7.044, 8.012], [-6.018, 3.008, 7.818], [-4.248, -1.339, 7.952], [-8.095, 4.531, 8.088], [-8.468, -6.469, 8.152], [-10.003, -2.951, 8.2], [-8.009, -1.32, 8.136], [-6.019, -3.488, 8.456], [-4.912, -9.947, 8.657], [-6.552, -7.579, 9.258], [-3.8, 0.695, 9.184], [-3.895, -5.331, 9.665], [-9.624, -5.189, 9.932], [-5.986, 1.512, 9.9], [-1.757, -3.891, 10.068], [-7.972, 0.214, 9.959], [-4.033, -2.346, 10.438], [-6.961, -5.534, 11.191], [-8.114, 3.947, 10.837], [-7.914, -2.78, 10.852], [-2.23, 0.15, 10.95], [-5.01, 3.569, 11.431], [-4.276, -6.121, 11.894], [-5.962, -8.382, 12.004], [-4.82, 0.45, 12.151], [-2.376, -4.28, 12.667], [-9.675, -5.094, 12.974], [-7.813, -0.346, 12.7], [-4.187, -2.191, 13.124], [-5.798, -4.48, 13.694], [-4.206, -9.613, 13.613], [-1.88, -0.351, 13.684], [-7.473, -6.724, 13.74], [-10.695, -1.75, 13.725], [-8.15, -2.865, 13.748], [-5.834, 2.923, 14.175], [-8.59, 3.015, 13.923], [-3.957, 0.979, 14.859], [-3.36, -5.301, 15.262], [-5.736, -1.158, 15.213], [-6.192, -8.399, 15.464], [-8.522, 0.658, 15.392], [-2.943, -2.741, 15.625], [-8.464, -6.121, 16.178], [-11.453, -4.498, 16.1], [-3.637, -7.042, 17.281], [-7.909, 3.723, 16.665], [-8.598, -2.831, 16.591], [-5.134, 1.999, 17.178], [-5.529, -4.399, 17.103], [-2.581, 0.027, 17.124], [-9.909, 1.411, 18.175], [-10.094, -5.4, 19.094], [-7.17, -0.426, 18.492], [-7.016, -7.155, 18.932], [-4.365, -2.053, 19.001], [-4.845, -9.54, 19.082], [-9.982, -1.909, 19.954], [-6.543, 2.751, 19.993], [-7.295, -3.916, 19.887], [-3.748, 0.932, 20.271], [-4.174, -5.09, 20.21], [-1.238, -1.395, 19.837]]}}, {"contact_face": "(0001)", "contact_strains_percent": [-5.0, -6.6], "area_angstrom2": 114.2, "formula": "Al30In30Lu72P66", "electron_barrier_eV": 1.09, "hole_barrier_eV": 1.14, "interface_energy_J_per_m2": -1.91, "rough_electron_barriers_at_the_semiconductors_upper_and_lower_faces_from_the_field_in_its_middle_eV": [0.91, 1.28], "depth_of_the_deepest_atom_whose_bonding_differs_from_the_bulks_angstrom": 4.0, "k_mesh": [6, 2, 1], "largest_force_eV_per_angstrom": 0.161, "relaxation_settled": false, "thickest_mixed_layer_angstrom": 5.2, "contact_atoms": 72, "contact_atoms_over_3.6_angstrom_from_the_semiconductors": 26, "structure_from_the_learned_potential": {"lattice_angstrom": [[0.0, 5.692, 0.0], [-20.059, 0.0, 0.0], [-10.05, 1.569, 41.435]], "species": ["Lu", "Lu", "Lu", "Lu", "Lu", "Lu", "Lu", "Lu", "Lu", "Lu", "Lu", "P", "P", "P", "Lu", "P", "P", "In", "Lu", "Lu", "Lu", "Lu", "Lu", "P", "Lu", "Lu", "Lu", "P", "P", "In", "P", "Lu", "Al", "Lu", "In", "P", "In", "Al", "P", "Al", "Al", "Al", "Lu", "In", "In", "In", "In", "P", "In", "P", "P", "P", "P", "Al", "P", "Al", "P", "Al", "P", "Al", "P", "Al", "P", "In", "In", "In", "In", "In", "P", "P", "P", "P", "P", "Al", "P", "Al", "P", "Al", "P", "Al", "P", "Al", "P", "In", "In", "In", "In", "In", "P", "P", "P", "P", "P", "Al", "P", "Al", "P", "Al", "P", "Al", "P", "Al", "P", "In", "In", "In", "In", "In", "P", "P", "P", "P", "P", "Al", "P", "Al", "P", "Al", "P", "Al", "P", "Al", "P", "P", "In", "P", "P", "In", "P", "In", "In", "In", "P", "Al", "Al", "Al", "Al", "Lu", "P", "P", "Lu", "Lu", "Al", "P", "Lu", "P", "P", "P", "P", "Lu", "Lu", "Lu", "Lu", "Lu", "Lu", "Lu", "Lu", "Lu", "In", "P", "P", "P", "Lu", "Lu", "Lu", "Lu", "Lu", "Lu", "Lu", "Lu", "Lu", "Lu", "Lu", "Lu", "Lu", "Lu", "Lu", "Lu", "Lu", "Lu", "Lu", "Lu", "Lu", "Lu", "Lu", "Lu", "Lu", "Lu", "Lu", "Lu", "Lu", "Lu", "Lu", "Lu", "Lu", "Lu", "Lu", "Lu"], "cartesian_positions_angstrom": [[-14.727, 4.232, -16.387], [-4.511, 3.849, -16.882], [-18.346, 4.206, -16.992], [-19.8, 1.404, -16.923], [-7.907, 3.945, -16.83], [-11.408, 4.082, -16.418], [-9.62, 1.198, -16.606], [-16.497, 1.383, -16.57], [-2.937, 0.999, -16.628], [-6.25, 1.017, -16.542], [-12.948, 1.306, -16.464], [-16.854, 4.897, -14.919], [-7.991, 5.635, -14.724], [-1.056, 0.882, -14.704], [-1.542, 3.672, -14.754], [-4.186, 5.222, -14.534], [-10.725, 2.485, -14.221], [-18.417, 2.697, -14.371], [-4.689, 2.38, -14.04], [-13.342, 2.77, -13.44], [-8.065, 2.567, -13.761], [-18.992, 5.612, -13.465], [-10.321, 5.414, -13.462], [-13.155, -0.261, -14.191], [-6.217, 5.2, -12.707], [-15.59, 0.091, -12.79], [-2.452, 0.332, -12.503], [-0.61, 4.02, -11.991], [-15.557, 3.077, -11.873], [-3.151, 3.166, -11.557], [-8.594, 4.159, -11.554], [-10.786, 2.557, -11.404], [-12.559, 5.32, -11.729], [-18.177, 2.836, -11.28], [-6.245, 2.146, -11.088], [-17.872, 5.716, -11.018], [-13.94, 1.484, -10.387], [-0.133, 5.52, -10.152], [-2.18, 1.234, -9.977], [-4.178, 5.375, -10.034], [-6.98, 5.229, -9.909], [-15.774, 4.935, -10.025], [-10.144, 5.398, -9.66], [-10.104, 2.554, -8.259], [-6.089, 2.644, -8.218], [-18.081, 2.599, -8.252], [-2.009, 2.893, -7.992], [-20.038, 4.412, -8.046], [-13.928, 2.826, -8.008], [-8.098, 4.414, -7.993], [-4.126, 4.3, -7.927], [-11.981, 4.449, -8.026], [-16.045, 4.222, -7.847], [-16.047, 0.0, -6.018], [-18.053, 1.294, -6.018], [-12.035, 0.0, -6.018], [-14.041, 1.294, -6.018], [-8.024, 0.0, -6.018], [-10.03, 1.294, -6.018], [-4.012, 0.0, -6.018], [-6.018, 1.294, -6.018], [-20.059, 0.0, -6.018], [-2.006, 1.294, -6.018], [-18.053, 2.846, -4.012], [-14.041, 2.846, -4.012], [-10.03, 2.846, -4.012], [-6.018, 2.846, -4.012], [-2.006, 2.846, -4.012], [-16.047, 4.398, -4.012], [-12.035, 4.398, -4.012], [-8.024, 4.398, -4.012], [-4.012, 4.398, -4.012], [-20.059, 4.398, -4.012], [-16.047, 0.0, -2.006], [-18.053, 1.294, -2.006], [-12.035, 0.0, -2.006], [-14.041, 1.294, -2.006], [-8.024, 0.0, -2.006], [-10.03, 1.294, -2.006], [-4.012, 0.0, -2.006], [-6.018, 1.294, -2.006], [-20.059, 0.0, -2.006], [-2.006, 1.294, -2.006], [-18.053, 2.846, 0.0], [-14.041, 2.846, 0.0], [-10.03, 2.846, 0.0], [-6.018, 2.846, 0.0], [-2.006, 2.846, 0.0], [-16.047, 4.398, 0.0], [-12.035, 4.398, 0.0], [-8.024, 4.398, 0.0], [-4.012, 4.398, 0.0], [-20.059, 4.398, 0.0], [-16.047, 0.0, 2.006], [-18.053, 1.294, 2.006], [-12.035, 0.0, 2.006], [-14.041, 1.294, 2.006], [-8.024, 0.0, 2.006], [-10.03, 1.294, 2.006], [-4.012, 0.0, 2.006], [-6.018, 1.294, 2.006], [-20.059, 0.0, 2.006], [-2.006, 1.294, 2.006], [-18.053, 2.846, 4.012], [-14.041, 2.846, 4.012], [-10.03, 2.846, 4.012], [-6.018, 2.846, 4.012], [-2.006, 2.846, 4.012], [-16.047, 4.398, 4.012], [-12.035, 4.398, 4.012], [-8.024, 4.398, 4.012], [-4.012, 4.398, 4.012], [-20.059, 4.398, 4.012], [-16.047, 0.0, 6.018], [-18.053, 1.294, 6.018], [-12.035, 0.0, 6.018], [-14.041, 1.294, 6.018], [-8.024, 0.0, 6.018], [-10.03, 1.294, 6.018], [-4.012, 0.0, 6.018], [-6.018, 1.294, 6.018], [-20.059, 0.0, 6.018], [-2.006, 1.294, 6.018], [-12.033, 4.259, 7.864], [-18.02, 2.856, 7.947], [-20.138, 4.567, 8.079], [-4.116, 4.417, 8.015], [-2.132, 2.871, 8.051], [-16.003, 4.531, 8.214], [-9.979, 2.725, 8.066], [-6.022, 2.612, 8.187], [-14.013, 2.562, 8.327], [-7.965, 4.382, 7.927], [-11.419, 5.663, 9.608], [-0.72, 0.617, 9.701], [-9.241, 1.22, 10.316], [-15.171, 5.93, 10.233], [-18.287, 4.772, 10.245], [-18.643, 1.836, 10.244], [-2.622, 1.777, 10.479], [-3.746, 4.796, 10.627], [-8.191, 4.166, 10.447], [-6.409, 1.141, 10.546], [-13.081, 5.09, 11.223], [-13.074, 2.242, 11.419], [-10.296, 2.738, 11.827], [-20.582, 4.939, 11.764], [-6.025, 3.212, 11.661], [-16.543, 4.822, 12.158], [-16.736, 2.003, 12.383], [-20.582, 2.185, 12.354], [-10.702, 5.301, 12.764], [-4.036, 2.162, 13.1], [-8.038, 2.332, 13.338], [-14.289, 4.933, 13.577], [-5.789, 5.14, 13.364], [-18.722, 4.906, 13.756], [-2.34, 5.045, 13.751], [-11.538, 2.414, 14.074], [-8.345, 5.445, 14.2], [-14.594, 2.049, 14.039], [-18.645, 2.032, 14.322], [-16.47, 0.843, 15.948], [-9.717, 1.067, 16.278], [-19.857, 0.662, 16.435], [-1.234, 3.478, 16.161], [-7.974, 3.854, 16.404], [-6.411, 0.989, 16.168], [-13.097, 0.972, 16.255], [-4.596, 3.758, 16.27], [-14.761, 3.662, 16.479], [-11.396, 3.953, 16.556], [-3.126, 0.858, 16.418], [-18.055, 3.605, 16.617], [-11.396, 5.802, 19.125], [-9.693, 2.956, 19.144], [-14.754, 5.668, 19.043], [-13.046, 2.875, 19.153], [-18.074, 5.624, 19.168], [-16.392, 2.729, 19.154], [-1.414, 5.552, 19.213], [-19.8, 2.735, 19.198], [-4.734, 5.655, 19.187], [-3.024, 2.765, 19.192], [-8.026, 5.786, 19.081], [-6.306, 2.846, 19.132], [-11.447, 3.904, 21.948], [-9.77, 1.027, 21.751], [-14.767, 3.668, 21.891], [-13.072, 0.955, 21.847], [-18.053, 3.617, 21.957], [-16.384, 0.823, 21.934], [-1.346, 3.728, 22.085], [-19.771, 0.819, 22.021], [-4.673, 3.791, 22.116], [-3.031, 0.912, 22.13], [-7.993, 3.795, 21.841], [-6.355, 0.962, 21.967]]}, "structure_relaxed_in_r2scan": {"lattice_angstrom": [[0.0, 5.692, 0.0], [-20.059, 0.0, 0.0], [-10.069, 1.517, 41.498]], "species": ["Lu", "Lu", "Lu", "Lu", "Lu", "Lu", "Lu", "Lu", "Lu", "Lu", "Lu", "P", "P", "P", "Lu", "P", "P", "In", "Lu", "Lu", "Lu", "Lu", "Lu", "P", "Lu", "Lu", "Lu", "P", "P", "In", "P", "Lu", "Al", "Lu", "In", "P", "In", "Al", "P", "Al", "Al", "Al", "Lu", "In", "In", "In", "In", "P", "In", "P", "P", "P", "P", "Al", "P", "Al", "P", "Al", "P", "Al", "P", "Al", "P", "In", "In", "In", "In", "In", "P", "P", "P", "P", "P", "Al", "P", "Al", "P", "Al", "P", "Al", "P", "Al", "P", "In", "In", "In", "In", "In", "P", "P", "P", "P", "P", "Al", "P", "Al", "P", "Al", "P", "Al", "P", "Al", "P", "In", "In", "In", "In", "In", "P", "P", "P", "P", "P", "Al", "P", "Al", "P", "Al", "P", "Al", "P", "Al", "P", "P", "In", "P", "P", "In", "P", "In", "In", "In", "P", "Al", "Al", "Al", "Al", "Lu", "P", "P", "Lu", "Lu", "Al", "P", "Lu", "P", "P", "P", "P", "Lu", "Lu", "Lu", "Lu", "Lu", "Lu", "Lu", "Lu", "Lu", "In", "P", "P", "P", "Lu", "Lu", "Lu", "Lu", "Lu", "Lu", "Lu", "Lu", "Lu", "Lu", "Lu", "Lu", "Lu", "Lu", "Lu", "Lu", "Lu", "Lu", "Lu", "Lu", "Lu", "Lu", "Lu", "Lu", "Lu", "Lu", "Lu", "Lu", "Lu", "Lu", "Lu", "Lu", "Lu", "Lu", "Lu", "Lu"], "cartesian_positions_angstrom": [[-14.682, 4.219, -16.375], [-4.525, 3.809, -16.897], [-18.272, 4.204, -17.042], [-19.811, 1.426, -16.933], [-7.936, 3.941, -16.812], [-11.41, 4.065, -16.349], [-9.617, 1.171, -16.56], [-16.505, 1.373, -16.466], [-2.972, 1.026, -16.558], [-6.261, 1.019, -16.57], [-12.89, 1.309, -16.406], [-16.814, 4.821, -14.925], [-7.928, 5.662, -14.681], [-1.046, 0.943, -14.679], [-1.602, 3.676, -14.716], [-4.191, 5.201, -14.537], [-10.768, 2.414, -14.187], [-18.464, 2.678, -14.435], [-4.714, 2.351, -14.027], [-13.397, 2.78, -13.426], [-8.081, 2.573, -13.771], [-18.985, 5.551, -13.54], [-10.267, 5.387, -13.461], [-13.103, -0.302, -14.211], [-6.203, 5.141, -12.628], [-15.57, 0.08, -12.83], [-2.465, 0.357, -12.48], [-0.662, 4.049, -12.005], [-15.554, 3.133, -11.796], [-3.163, 3.169, -11.545], [-8.606, 4.018, -11.521], [-10.866, 2.588, -11.386], [-12.509, 5.434, -11.766], [-18.207, 2.859, -11.323], [-6.425, 2.158, -11.112], [-17.914, 5.731, -11.089], [-14.054, 1.441, -10.373], [-0.154, 5.508, -10.14], [-2.164, 1.255, -9.966], [-4.154, 5.356, -10.038], [-6.977, 5.318, -9.899], [-15.876, 5.008, -9.986], [-10.077, 5.434, -9.675], [-10.106, 2.587, -8.23], [-6.073, 2.627, -8.228], [-18.087, 2.564, -8.279], [-2.0, 2.9, -7.972], [-20.026, 4.408, -8.04], [-13.931, 2.832, -8.02], [-8.078, 4.422, -8.003], [-4.114, 4.297, -7.927], [-11.976, 4.478, -8.07], [-16.069, 4.209, -7.841], [-16.047, 0.0, -6.018], [-18.053, 1.294, -6.018], [-12.035, 0.0, -6.018], [-14.041, 1.294, -6.018], [-8.024, 0.0, -6.018], [-10.03, 1.294, -6.018], [-4.012, 0.0, -6.018], [-6.018, 1.294, -6.018], [-20.059, 0.0, -6.018], [-2.006, 1.294, -6.018], [-18.053, 2.846, -4.012], [-14.041, 2.846, -4.012], [-10.03, 2.846, -4.012], [-6.018, 2.846, -4.012], [-2.006, 2.846, -4.012], [-16.047, 4.398, -4.012], [-12.035, 4.398, -4.012], [-8.024, 4.398, -4.012], [-4.012, 4.398, -4.012], [-20.059, 4.398, -4.012], [-16.047, 0.0, -2.006], [-18.053, 1.294, -2.006], [-12.035, 0.0, -2.006], [-14.041, 1.294, -2.006], [-8.024, 0.0, -2.006], [-10.03, 1.294, -2.006], [-4.012, 0.0, -2.006], [-6.018, 1.294, -2.006], [-20.059, 0.0, -2.006], [-2.006, 1.294, -2.006], [-18.053, 2.846, 0.0], [-14.041, 2.846, 0.0], [-10.03, 2.846, 0.0], [-6.018, 2.846, 0.0], [-2.006, 2.846, 0.0], [-16.047, 4.398, 0.0], [-12.035, 4.398, 0.0], [-8.024, 4.398, 0.0], [-4.012, 4.398, 0.0], [-20.059, 4.398, 0.0], [-16.047, 0.0, 2.006], [-18.053, 1.294, 2.006], [-12.035, 0.0, 2.006], [-14.041, 1.294, 2.006], [-8.024, 0.0, 2.006], [-10.03, 1.294, 2.006], [-4.012, 0.0, 2.006], [-6.018, 1.294, 2.006], [-20.059, 0.0, 2.006], [-2.006, 1.294, 2.006], [-18.053, 2.846, 4.012], [-14.041, 2.846, 4.012], [-10.03, 2.846, 4.012], [-6.018, 2.846, 4.012], [-2.006, 2.846, 4.012], [-16.047, 4.398, 4.012], [-12.035, 4.398, 4.012], [-8.024, 4.398, 4.012], [-4.012, 4.398, 4.012], [-20.059, 4.398, 4.012], [-16.047, 0.0, 6.018], [-18.053, 1.294, 6.018], [-12.035, 0.0, 6.018], [-14.041, 1.294, 6.018], [-8.024, 0.0, 6.018], [-10.03, 1.294, 6.018], [-4.012, 0.0, 6.018], [-6.018, 1.294, 6.018], [-20.059, 0.0, 6.018], [-2.006, 1.294, 6.018], [-11.978, 4.275, 7.883], [-17.957, 2.838, 7.958], [-20.143, 4.575, 8.077], [-4.146, 4.407, 7.996], [-2.133, 2.911, 8.03], [-15.964, 4.511, 8.228], [-9.93, 2.744, 8.056], [-6.015, 2.566, 8.227], [-13.888, 2.513, 8.348], [-7.922, 4.386, 7.914], [-11.63, 5.887, 9.531], [-0.666, 0.591, 9.739], [-9.277, 1.225, 10.296], [-15.201, 5.88, 10.286], [-18.299, 4.755, 10.242], [-18.628, 1.834, 10.252], [-2.553, 1.768, 10.406], [-3.741, 4.898, 10.598], [-8.235, 4.138, 10.415], [-6.328, 1.167, 10.657], [-13.066, 5.08, 11.262], [-13.068, 2.24, 11.396], [-10.275, 2.747, 11.83], [-20.574, 4.931, 11.763], [-5.99, 3.368, 11.543], [-16.555, 4.796, 12.168], [-16.722, 2.008, 12.313], [-20.569, 2.177, 12.35], [-10.699, 5.311, 12.736], [-4.116, 2.167, 13.025], [-7.968, 2.276, 13.262], [-14.306, 4.892, 13.585], [-5.761, 5.126, 13.41], [-18.715, 4.896, 13.761], [-2.324, 5.088, 13.752], [-11.542, 2.444, 14.075], [-8.353, 5.466, 14.214], [-14.615, 2.009, 14.012], [-18.616, 2.01, 14.303], [-16.49, 0.884, 15.886], [-9.728, 1.085, 16.247], [-19.876, 0.648, 16.45], [-1.269, 3.414, 16.111], [-8.014, 3.839, 16.375], [-6.466, 0.998, 16.152], [-13.113, 0.975, 16.265], [-4.613, 3.752, 16.317], [-14.789, 3.69, 16.49], [-11.432, 3.958, 16.555], [-3.187, 0.834, 16.427], [-18.134, 3.659, 16.652], [-11.391, 5.758, 19.152], [-9.697, 2.916, 19.182], [-14.751, 5.606, 19.116], [-13.041, 2.823, 19.173], [-18.097, 5.581, 19.27], [-16.41, 2.662, 19.125], [-1.444, 5.51, 19.228], [-19.831, 2.718, 19.241], [-4.749, 5.626, 19.225], [-3.03, 2.717, 19.242], [-8.033, 5.767, 19.125], [-6.306, 2.816, 19.127], [-11.467, 3.912, 21.976], [-9.783, 0.975, 21.782], [-14.769, 3.651, 21.861], [-13.072, 0.932, 21.931], [-18.063, 3.608, 21.934], [-16.373, 0.798, 22.016], [-1.344, 3.76, 22.215], [-19.781, 0.833, 22.042], [-4.682, 3.802, 22.178], [-3.031, 0.936, 22.196], [-8.011, 3.745, 21.855], [-6.354, 0.962, 21.96]]}}, {"contact_face": "(10-10)", "contact_strains_percent": [2.9, -3.9], "area_angstrom2": 114.2, "formula": "Al30In35Lu61P68", "electron_barrier_eV": 0.6, "hole_barrier_eV": 1.63, "interface_energy_J_per_m2": -2.04, "rough_electron_barriers_at_the_semiconductors_upper_and_lower_faces_from_the_field_in_its_middle_eV": [0.48, 0.72], "k_mesh": [4, 2, 1], "largest_force_eV_per_angstrom": 0.064, "relaxation_settled": true, "thickest_mixed_layer_angstrom": 5.5, "contact_atoms": 61, "contact_atoms_over_3.6_angstrom_from_the_semiconductors": 17, "structure_from_the_learned_potential": {"lattice_angstrom": [[4.012, 5.692, 0.0], [-12.035, 11.384, 0.0], [1.556, 0.316, 40.966]], "species": ["Lu", "Lu", "Lu", "Lu", "Lu", "Lu", "In", "Lu", "In", "Lu", "Lu", "Lu", "P", "In", "In", "P", "P", "P", "P", "Lu", "Lu", "Lu", "Lu", "Lu", "Lu", "P", "Lu", "In", "Lu", "P", "P", "P", "Al", "P", "Al", "P", "P", "Al", "Al", "Al", "In", "In", "In", "In", "P", "In", "P", "P", "P", "P", "Al", "P", "Al", "P", "Al", "P", "Al", "P", "Al", "P", "In", "In", "In", "In", "In", "P", "P", "P", "P", "P", "Al", "P", "Al", "P", "Al", "P", "Al", "P", "Al", "P", "In", "In", "In", "In", "In", "P", "P", "P", "P", "P", "Al", "P", "Al", "P", "Al", "P", "Al", "P", "Al", "P", "In", "In", "In", "In", "In", "P", "P", "P", "P", "P", "Al", "P", "Al", "P", "Al", "P", "Al", "P", "Al", "P", "P", "P", "P", "P", "In", "P", "In", "In", "In", "In", "Al", "Al", "Al", "Al", "P", "Al", "P", "P", "P", "P", "Lu", "P", "Lu", "Lu", "Lu", "Lu", "P", "Lu", "Lu", "Lu", "In", "Lu", "P", "P", "In", "P", "In", "In", "Lu", "Lu", "Lu", "Lu", "Lu", "Lu", "P", "Lu", "Lu", "Lu", "Lu", "In", "Lu", "Lu", "Lu", "Lu", "Lu", "Lu", "Lu", "Lu", "Lu", "Lu", "Lu", "Lu", "Lu", "Lu", "Lu", "Lu", "Lu", "Lu", "Lu", "Lu", "Lu", "Lu", "Lu", "Lu"], "cartesian_positions_angstrom": [[-9.012, 15.403, -16.846], [-10.71, 12.293, -16.534], [-5.863, 9.818, -16.437], [-3.358, 4.28, -16.22], [-3.834, 12.662, -16.186], [-1.265, 7.168, -16.145], [-2.705, 9.891, -15.609], [-7.348, 12.841, -15.604], [-4.376, 7.029, -15.471], [-0.07, 4.22, -15.389], [2.182, 6.981, -15.257], [-8.784, 9.767, -14.774], [-6.368, 8.267, -14.177], [-7.772, 16.038, -14.289], [-9.846, 14.038, -14.197], [-2.225, 3.6, -13.862], [-5.341, 12.852, -13.87], [0.046, 6.394, -13.816], [-2.52, 8.914, -13.136], [-5.05, 10.279, -12.986], [-2.36, 6.05, -12.81], [-1.825, 11.468, -12.807], [-7.374, 13.392, -12.277], [-10.241, 11.851, -12.276], [1.848, 5.198, -12.228], [-7.813, 10.68, -12.171], [-0.015, 8.443, -12.056], [-0.306, 2.917, -12.08], [-7.983, 8.096, -11.758], [-7.856, 15.743, -11.42], [-5.999, 7.034, -10.26], [-1.93, 6.993, -10.23], [-3.998, 5.606, -10.244], [1.758, 6.992, -10.175], [-3.943, 11.186, -10.185], [-5.906, 12.733, -10.046], [-9.922, 12.84, -9.926], [-0.19, 5.408, -10.008], [-7.962, 11.42, -9.872], [-0.036, 0.265, -9.754], [-1.986, 8.482, -8.106], [-5.928, 8.46, -8.099], [-2.124, 2.812, -8.036], [-6.0, 14.249, -8.02], [-4.048, 4.446, -8.099], [-10.016, 14.329, -7.92], [-3.968, 10.068, -8.064], [-7.945, 10.02, -7.988], [-7.999, 15.821, -7.954], [-0.076, 4.315, -7.942], [-8.024, 11.384, -6.018], [-6.018, 12.678, -6.018], [-4.012, 5.692, -6.018], [-2.006, 6.986, -6.018], [-4.012, 11.384, -6.018], [-6.018, 6.986, -6.018], [-12.035, 11.384, -6.018], [-10.03, 12.678, -6.018], [0.0, 5.692, -6.018], [2.006, 6.986, -6.018], [-6.018, 14.23, -4.012], [-2.006, 8.538, -4.012], [-6.018, 8.538, -4.012], [2.006, 2.846, -4.012], [-2.006, 2.846, -4.012], [-8.024, 10.09, -4.012], [-4.012, 4.398, -4.012], [-4.012, 10.09, -4.012], [-8.024, 15.782, -4.012], [0.0, 4.398, -4.012], [-8.024, 11.384, -2.006], [-6.018, 12.678, -2.006], [-4.012, 5.692, -2.006], [-2.006, 6.986, -2.006], [-4.012, 11.384, -2.006], [-6.018, 6.986, -2.006], [-12.035, 11.384, -2.006], [-10.03, 12.678, -2.006], [0.0, 5.692, -2.006], [2.006, 6.986, -2.006], [-6.018, 14.23, 0.0], [-2.006, 8.538, 0.0], [-6.018, 8.538, 0.0], [2.006, 2.846, 0.0], [-2.006, 2.846, 0.0], [-8.024, 10.09, 0.0], [-4.012, 4.398, 0.0], [-4.012, 10.09, 0.0], [-8.024, 15.782, 0.0], [0.0, 4.398, 0.0], [-8.024, 11.384, 2.006], [-6.018, 12.678, 2.006], [-4.012, 5.692, 2.006], [-2.006, 6.986, 2.006], [-4.012, 11.384, 2.006], [-6.018, 6.986, 2.006], [-12.035, 11.384, 2.006], [-10.03, 12.678, 2.006], [0.0, 5.692, 2.006], [2.006, 6.986, 2.006], [-6.018, 14.23, 4.012], [-2.006, 8.538, 4.012], [-6.018, 8.538, 4.012], [2.006, 2.846, 4.012], [-2.006, 2.846, 4.012], [-8.024, 10.09, 4.012], [-4.012, 4.398, 4.012], [-4.012, 10.09, 4.012], [-8.024, 15.782, 4.012], [0.0, 4.398, 4.012], [-8.024, 11.384, 6.018], [-6.018, 12.678, 6.018], [-4.012, 5.692, 6.018], [-2.006, 6.986, 6.018], [-4.012, 11.384, 6.018], [-6.018, 6.986, 6.018], [-12.035, 11.384, 6.018], [-10.03, 12.678, 6.018], [0.0, 5.692, 6.018], [2.006, 6.986, 6.018], [-8.045, 9.97, 7.88], [-3.995, 10.036, 7.936], [-8.017, 15.759, 8.009], [-4.027, 4.32, 7.957], [-10.064, 14.255, 8.03], [-0.033, 4.476, 8.13], [-5.999, 8.51, 8.018], [-6.054, 14.141, 8.058], [-1.986, 2.776, 8.131], [-2.041, 8.432, 8.107], [-7.948, 11.338, 9.719], [-4.294, 5.73, 9.82], [-4.034, 11.204, 9.963], [-7.575, 16.589, 10.2], [-9.913, 12.696, 10.037], [-0.118, 5.917, 10.108], [-6.001, 12.675, 10.169], [-6.144, 7.128, 10.17], [-2.255, 7.12, 10.411], [1.766, 7.335, 10.518], [-2.588, 4.201, 11.539], [-8.086, 10.253, 11.805], [-2.114, 9.641, 11.795], [0.271, 1.995, 11.931], [2.582, 4.82, 12.464], [-3.943, 13.348, 12.082], [-0.082, 4.686, 12.178], [-8.035, 12.989, 12.141], [-5.447, 10.321, 12.534], [-4.472, 6.958, 12.542], [-6.44, 15.602, 13.06], [0.261, 7.166, 13.364], [-9.954, 13.968, 13.748], [-3.542, 8.985, 13.923], [-4.149, 4.42, 14.097], [2.84, 6.887, 14.09], [-7.955, 10.776, 14.532], [-5.809, 12.85, 14.306], [-1.002, 3.84, 14.792], [-3.155, 11.421, 15.12], [-10.813, 12.004, 15.382], [-8.189, 14.397, 15.642], [-5.564, 8.657, 15.583], [-1.951, 8.171, 16.069], [0.845, 8.724, 16.445], [1.925, 6.17, 16.503], [-4.265, 5.575, 16.868], [-4.839, 14.584, 16.7], [-6.482, 11.577, 16.944], [0.918, 3.187, 17.114], [-1.606, 4.472, 18.404], [0.118, 7.516, 18.827], [-4.064, 10.078, 18.42], [-9.077, 12.893, 18.585], [-6.436, 7.359, 18.544], [-7.257, 15.893, 18.505], [1.592, 4.581, 19.705], [-0.442, 1.675, 19.577], [-1.063, 10.274, 19.868], [-5.673, 13.067, 19.706], [-3.057, 7.252, 19.603], [-7.66, 10.15, 19.685], [-0.75, 5.898, 21.7], [-2.708, 3.15, 21.632], [-3.373, 11.672, 21.626], [-8.157, 14.315, 21.458], [-5.297, 8.76, 21.531], [-10.197, 11.516, 21.411], [2.493, 6.026, 22.576], [0.609, 3.024, 22.627], [-4.074, 5.956, 22.703], [-8.638, 8.885, 22.692], [-2.034, 8.731, 22.625], [-6.649, 11.568, 22.621]]}, "structure_relaxed_in_r2scan": {"lattice_angstrom": [[4.012, 5.692, 0.0], [-12.035, 11.384, 0.0], [1.528, 0.304, 41.175]], "species": ["Lu", "Lu", "Lu", "Lu", "Lu", "Lu", "In", "Lu", "In", "Lu", "Lu", "Lu", "P", "In", "In", "P", "P", "P", "P", "Lu", "Lu", "Lu", "Lu", "Lu", "Lu", "P", "Lu", "In", "Lu", "P", "P", "P", "Al", "P", "Al", "P", "P", "Al", "Al", "Al", "In", "In", "In", "In", "P", "In", "P", "P", "P", "P", "Al", "P", "Al", "P", "Al", "P", "Al", "P", "Al", "P", "In", "In", "In", "In", "In", "P", "P", "P", "P", "P", "Al", "P", "Al", "P", "Al", "P", "Al", "P", "Al", "P", "In", "In", "In", "In", "In", "P", "P", "P", "P", "P", "Al", "P", "Al", "P", "Al", "P", "Al", "P", "Al", "P", "In", "In", "In", "In", "In", "P", "P", "P", "P", "P", "Al", "P", "Al", "P", "Al", "P", "Al", "P", "Al", "P", "P", "P", "P", "P", "In", "P", "In", "In", "In", "In", "Al", "Al", "Al", "Al", "P", "Al", "P", "P", "P", "P", "Lu", "P", "Lu", "Lu", "Lu", "Lu", "P", "Lu", "Lu", "Lu", "In", "Lu", "P", "P", "In", "P", "In", "In", "Lu", "Lu", "Lu", "Lu", "Lu", "Lu", "P", "Lu", "Lu", "Lu", "Lu", "In", "Lu", "Lu", "Lu", "Lu", "Lu", "Lu", "Lu", "Lu", "Lu", "Lu", "Lu", "Lu", "Lu", "Lu", "Lu", "Lu", "Lu", "Lu", "Lu", "Lu", "Lu", "Lu", "Lu", "Lu"], "cartesian_positions_angstrom": [[-9.056, 15.454, -16.891], [-10.652, 12.264, -16.598], [-5.844, 9.769, -16.482], [-3.315, 4.292, -16.262], [-3.881, 12.598, -16.169], [-1.268, 7.159, -16.275], [-2.685, 9.878, -15.633], [-7.318, 12.849, -15.651], [-4.355, 7.034, -15.508], [0.021, 4.272, -15.403], [2.249, 7.057, -15.267], [-8.769, 9.785, -14.769], [-6.374, 8.251, -14.196], [-7.781, 16.036, -14.334], [-9.846, 13.954, -14.195], [-2.166, 3.699, -13.888], [-5.36, 12.933, -13.873], [0.077, 6.458, -13.857], [-2.49, 8.938, -13.117], [-5.047, 10.333, -13.106], [-2.344, 6.149, -12.853], [-1.821, 11.485, -12.822], [-7.37, 13.392, -12.279], [-10.278, 11.775, -12.242], [1.868, 5.328, -12.232], [-7.786, 10.676, -12.139], [0.012, 8.505, -12.112], [-0.282, 2.897, -12.142], [-7.955, 8.083, -11.769], [-7.948, 15.708, -11.372], [-6.01, 6.971, -10.247], [-1.933, 6.974, -10.23], [-3.982, 5.608, -10.219], [1.694, 6.975, -10.12], [-3.993, 11.144, -10.215], [-5.892, 12.743, -10.046], [-9.922, 12.818, -9.921], [-0.207, 5.378, -9.987], [-7.946, 11.434, -9.857], [-0.071, 0.281, -9.761], [-1.998, 8.479, -8.12], [-5.937, 8.454, -8.113], [-2.156, 2.809, -8.027], [-6.004, 14.262, -8.032], [-4.06, 4.452, -8.082], [-10.017, 14.324, -7.933], [-3.98, 10.064, -8.06], [-7.946, 10.031, -7.976], [-8.012, 15.834, -7.953], [-0.095, 4.283, -7.92], [-8.024, 11.384, -6.018], [-6.018, 12.678, -6.018], [-4.012, 5.692, -6.018], [-2.006, 6.986, -6.018], [-4.012, 11.384, -6.018], [-6.018, 6.986, -6.018], [-12.035, 11.384, -6.018], [-10.03, 12.678, -6.018], [0.0, 5.692, -6.018], [2.006, 6.986, -6.018], [-6.018, 14.23, -4.012], [-2.006, 8.538, -4.012], [-6.018, 8.538, -4.012], [2.006, 2.846, -4.012], [-2.006, 2.846, -4.012], [-8.024, 10.09, -4.012], [-4.012, 4.398, -4.012], [-4.012, 10.09, -4.012], [-8.024, 15.782, -4.012], [0.0, 4.398, -4.012], [-8.024, 11.384, -2.006], [-6.018, 12.678, -2.006], [-4.012, 5.692, -2.006], [-2.006, 6.986, -2.006], [-4.012, 11.384, -2.006], [-6.018, 6.986, -2.006], [-12.035, 11.384, -2.006], [-10.03, 12.678, -2.006], [0.0, 5.692, -2.006], [2.006, 6.986, -2.006], [-6.018, 14.23, 0.0], [-2.006, 8.538, 0.0], [-6.018, 8.538, 0.0], [2.006, 2.846, 0.0], [-2.006, 2.846, 0.0], [-8.024, 10.09, 0.0], [-4.012, 4.398, 0.0], [-4.012, 10.09, 0.0], [-8.024, 15.782, 0.0], [0.0, 4.398, 0.0], [-8.024, 11.384, 2.006], [-6.018, 12.678, 2.006], [-4.012, 5.692, 2.006], [-2.006, 6.986, 2.006], [-4.012, 11.384, 2.006], [-6.018, 6.986, 2.006], [-12.035, 11.384, 2.006], [-10.03, 12.678, 2.006], [0.0, 5.692, 2.006], [2.006, 6.986, 2.006], [-6.018, 14.23, 4.012], [-2.006, 8.538, 4.012], [-6.018, 8.538, 4.012], [2.006, 2.846, 4.012], [-2.006, 2.846, 4.012], [-8.024, 10.09, 4.012], [-4.012, 4.398, 4.012], [-4.012, 10.09, 4.012], [-8.024, 15.782, 4.012], [0.0, 4.398, 4.012], [-8.024, 11.384, 6.018], [-6.018, 12.678, 6.018], [-4.012, 5.692, 6.018], [-2.006, 6.986, 6.018], [-4.012, 11.384, 6.018], [-6.018, 6.986, 6.018], [-12.035, 11.384, 6.018], [-10.03, 12.678, 6.018], [0.0, 5.692, 6.018], [2.006, 6.986, 6.018], [-8.037, 9.967, 7.872], [-4.016, 10.025, 7.912], [-8.004, 15.756, 7.992], [-4.034, 4.321, 7.916], [-10.062, 14.272, 8.042], [-0.031, 4.506, 8.138], [-6.007, 8.485, 8.044], [-6.045, 14.132, 8.087], [-1.984, 2.796, 8.16], [-2.051, 8.449, 8.099], [-7.931, 11.326, 9.714], [-4.244, 5.687, 9.798], [-4.069, 11.152, 9.953], [-7.583, 16.628, 10.158], [-9.884, 12.678, 10.026], [-0.156, 5.941, 10.142], [-5.983, 12.654, 10.189], [-6.14, 7.032, 10.138], [-2.288, 7.137, 10.372], [1.696, 7.39, 10.553], [-2.591, 4.186, 11.646], [-8.085, 10.204, 11.765], [-2.084, 9.681, 11.751], [0.263, 1.996, 11.895], [2.624, 4.851, 12.443], [-3.885, 13.301, 12.119], [-0.057, 4.708, 12.176], [-8.108, 12.954, 12.169], [-5.428, 10.263, 12.498], [-4.452, 6.986, 12.501], [-6.472, 15.618, 12.954], [0.303, 7.18, 13.508], [-9.989, 14.043, 13.747], [-3.47, 8.98, 13.909], [-4.174, 4.456, 14.125], [2.888, 6.907, 14.072], [-7.944, 10.642, 14.48], [-5.802, 12.806, 14.298], [-0.937, 3.827, 14.784], [-3.157, 11.4, 15.156], [-10.732, 11.995, 15.323], [-8.191, 14.409, 15.638], [-5.543, 8.684, 15.566], [-1.979, 8.301, 16.175], [0.918, 8.719, 16.429], [2.04, 6.15, 16.52], [-4.194, 5.646, 16.848], [-4.849, 14.536, 16.728], [-6.541, 11.554, 16.92], [0.916, 3.132, 17.148], [-1.612, 4.452, 18.468], [0.134, 7.45, 18.805], [-4.122, 10.054, 18.484], [-9.086, 12.912, 18.661], [-6.43, 7.326, 18.575], [-7.287, 15.906, 18.543], [1.574, 4.545, 19.786], [-0.463, 1.655, 19.679], [-1.069, 10.244, 19.876], [-5.665, 13.036, 19.738], [-3.056, 7.212, 19.667], [-7.653, 10.136, 19.763], [-0.768, 5.915, 21.757], [-2.712, 3.141, 21.704], [-3.377, 11.633, 21.714], [-8.117, 14.307, 21.581], [-5.28, 8.724, 21.608], [-10.201, 11.518, 21.53], [2.423, 6.045, 22.703], [0.631, 3.036, 22.79], [-4.089, 5.923, 22.801], [-8.626, 8.855, 22.809], [-2.02, 8.701, 22.705], [-6.604, 11.541, 22.753]]}}], "notes_on_the_results": {"notes": ["in cells 1, 2 and 3 the two interfaces together are rich in the semiconductor's anions, as the search could choose among a face's endings and add atoms; a real contact with fewer to draw on could have another barrier", "the relaxation of cell 3 stopped before it had settled, so those values aren't a fully relaxed interface's", "in all of its cells the two crystals have mixed, so the interface isn't abrupt: the barrier there is that of the mixed layer found, and not of the contact's own crystal and face, and the interface energy includes the heat of that reaction, as far as this thin cell and short search let it go", "the search could add or remove atoms at the chemical potentials given, as if from a reservoir, and the interface energy includes what that gained; had the two crystals been their only source, with pure elements left over or the alloy's proportions shifted, the same cells would give −1.92 J/m², or less if those elements reacted in turn"]}, "run_times": ["structure search with the learned potential PET-MAD, 5 runs (182 to 198 atoms): 634 to 1,150 s each on 16 vCPUs (AMD EPYC).", "r²SCAN relaxation in our DFT code, 4 runs (182 to 198 atoms): 2,754 to 6,395 s each on 16 vCPUs (AMD EPYC, Intel Xeon).", "r²SCAN single point in our DFT code, 3 runs (194 to 198 atoms): 209 to 866 s each on 60 vCPUs (AMD EPYC, Intel Xeon).", "r²SCAN single point in our DFT code (182 atoms): 2,798 s on 16 vCPUs (Intel Xeon)."]}